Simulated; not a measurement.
{"formula": "Ca2V2O7", "space_group": "C2/m", "property": "effective masses", "method": {"name": "r²SCAN without spin–orbit coupling or phonons, as the bare bands' conductivity masses, averaged over each edge's carriers at 300 K", "program": "The DFT code and BoltzTraP2 26.3.1"}, "notes": ["A carrier's mass is the harmonic mean over directions.", "The distance to the next band is the least at one k-point, among the states within 0.1 eV of the edge.", "Coordinates of k are in the reciprocal axes of the conventional cell.", "The remaining notes are on the crystal's structure and ground state.", "In our tests on thirteen oxides of pentavalent V, the gap in r²SCAN was from 13% narrower than the measured one to 30% wider, and more often wider."], "caution": "Some of these results are doubtful; see the notes after them.", "values": {"electron_mass_mₑ": 3.2, "electron_masses_by_direction_mₑ": {"at 17° from a": 1.8, "at 17° from the normal to the ab plane": 2.9, "along b": 34}, "electron_density_of_states_mass_mₑ": 6.7, "effective_density_of_conduction_states_at_300_K_per_cm3": 4.3e+20, "conduction_bottom_at": "zone-boundary point k = (0.5, 0.5, 0)", "distance_to_the_next_conduction_band_eV": 0.0, "hole_mass_mₑ": 4.7, "hole_masses_by_direction_mₑ": {"at 33° from a": 3.0, "along b": 6.5, "at 33° from the normal to the ab plane": 6.9}, "hole_density_of_states_mass_mₑ": 7.3, "effective_density_of_valence_states_at_300_K_per_cm3": 5e+20, "valence_top_at": "Γ", "distance_to_the_next_valence_band_eV": 0.01}, "structure": {"cell": {"a": 7.221, "b": 9.262, "c": 4.951, "beta": 102.31}, "sites": [["Ca", "4g", 0, 0.3054, 0], ["V", "4i", 0.225, 0, 0.4105], ["O", "2c", 0, 0, 0.5], ["O", "4i", 0.3864, 0, 0.7123], ["O", "8j", 0.2408, 0.1503, 0.2227]], "relaxed_in": "r²SCAN", "starting_structure": "a calculated one from the Alexandria database"}, "ground_state": {"method": "r²SCAN", "program": "dft", "energy_above_hull_meV_per_atom": 0, "magnetic_order": "none"}, "notes_on_the_results": {"on_the_method": {"known_error": "We have no test on bands as narrow as its electrons' and holes', whose masses depend strongly on the functional, and whose real carriers often hop as small polarons."}}, "run_times": {"this_property": ["r²SCAN single point with band energies (11 atoms, 60 k-points, bands at 100 k-points): 12 s on 4 vCPUs (AMD EPYC).", "r²SCAN single point with band energies, 4 runs (11 atoms, 60 k-points): from 6 s (bands at 180 k-points) to 12 s (bands at 320 k-points) on 16 vCPUs (AMD EPYC), summing to 39 s.", "BoltzTraP2, band interpolation and Boltzmann transport (11 atoms, 6 bands, 543 irreducible k-points): 8 s on 4 vCPUs (AMD EPYC).", "Together these used 12 vCPU-minutes."]}}